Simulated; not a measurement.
{"formula": "ZnV3O8", "space_group": "Iba2", "property": "magnetic ground state among collinear orders", "method": {"name": "r²SCAN+U (U = 1 eV on V)", "program": "dft", "known_error": "On oxides and halides with a U in our tests, it told rightly whether a magnet has a net moment or is an antiferromagnet in 158 of 184, missed measured ordered moments by 0.3 μB on average, and gave an order to 10 of 11 that really have none."}, "notes": ["The moments are spins alone, and a site's is that within a sphere whose radius is about 0.4 of its atom's shortest bond.", "A label such as V1 counts that element's sites, in the structure's order.", "A U can give moments to a compound with one d electron that really has none, as it does the metal SrVO₃, and VO₂, whose ions really pair."], "caution": "Some of these results are doubtful; see the notes after them.", "structure": {"cell": {"a": 9.83, "b": 14.3, "c": 8.417}, "sites": [["Zn", "8c", 0.1724, 0.1561, 0], ["V", "8c", 0.0561, 0.298, 0.6944], ["V", "8c", 0.1593, 0.1506, 0.3836], ["V", "8c", 0.1677, 0.4777, 0.189], ["O", "8c", 0.0106, 0.1105, 0.4358], ["O", "8c", 0.0179, 0.4203, 0.6838], ["O", "8c", 0.0877, 0.2335, 0.2044], ["O", "8c", 0.1451, 0.2623, 0.5319], ["O", "8c", 0.1508, 0.2733, 0.8568], ["O", "8c", 0.2277, 0.4232, 0.0289], ["O", "8c", 0.2247, 0.0815, 0.1997], ["O", "8c", 0.2176, 0.4197, 0.3449]], "relaxed_in": "r²SCAN+U (U = 1 eV on V)", "starting_structure": "a measured one from the Crystallography Open Database"}, "values": {"magnetic_order": "ferromagnetic", "kind_of_order_is_decided_in_this_method": false, "net_moment_μB_per_formula_unit": 1.0, "magnetisation_T": 0.079, "site_moments_μB": {"V1": 0.03, "V2": 0.7, "V3": 0.04, "O1": -0.11}, "list_of_orders": [{"order": "parallel spins", "energy_meV_per_magnetic_atom": 0}, {"order": "spins opposed in none of the V2–V2 pairs at 5.25 Å, none at 5.32 Å and all at 5.38 Å", "energy_meV_per_magnetic_atom": 0.2}, {"order": "spins opposed in none of the V2–V2 pairs at 5.25 Å, all at 5.32 Å and none at 5.38 Å", "energy_meV_per_magnetic_atom": 0.4}, {"order": "spins opposed in none of the V2–V2 pairs at 5.25 Å, all at 5.32 Å and all at 5.38 Å", "energy_meV_per_magnetic_atom": 0.5}, {"order": "spins opposed in all of the V2–V2 pairs at 5.25 Å, all at 5.32 Å and none at 5.38 Å", "energy_meV_per_magnetic_atom": 0.6}]}, "ground_state": {"method": "r²SCAN+U", "program": "dft", "energy_above_hull_meV_per_atom": 0}, "notes_on_the_results": {"notes": ["By their coarse meshes of k-points, the list's energies can be several meV off.", "The lowest orders that were compared lie within 1 meV per magnetic atom of each other, so in this method the crystal would order only below about 10 K, if at all, unless other pairs of spins couple more strongly.", "The magnetic order is undecided, since the lowest states are too close to rank with confidence. One of them has opposed spins and no net moment, and the values are for another.", "This is the lowest state found from ten collinear starts. The list's distances and energies, per magnetic atom, are from rougher runs with fewer k-points, on the structure relaxed from parallel spins. With the full k-points, and relaxed only where that promised a gain, the best other state lies 0.2 meV per magnetic atom higher. The gap depends on the order: in r²SCAN+U and on the same k-points, another state, with opposed spins and no net moment, has a gap that is 0.06 eV wider. In the rougher runs, an opposed order at +0.9 meV per magnetic atom has a gap in r²SCAN+U that is 0.16 eV wider than parallel spins'. The list leaves out further states, from +0.6 up. The atoms that count as magnetic here are 1/3 of the V.", "The electrons with a U may settle in several states, and this is the lowest that a search found in this cell."]}}